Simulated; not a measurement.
{"formula": "TlPbInCl6", "space_group": "P312", "property": "effective masses", "method": {"name": "r²SCAN+rVV10 without spin–orbit coupling or phonons, as the bare bands' conductivity masses, averaged over each edge's carriers at 300 K", "program": "The DFT code and BoltzTraP2 26.3.1", "known_error": "Without spin–orbit coupling, masses in compounds of Tl, Pb, Bi, Po or At can be far off, and in our tests on two lead chalcogenides were about four times the measured ones or more."}, "notes": ["A carrier's mass is the harmonic mean over directions.", "The distance to the next band is the least at one k-point, among the states within 0.1 eV of the edge.", "Spin–orbit coupling on its heavy atoms can change the masses markedly.", "Coordinates of k are in the reciprocal axes of the conventional cell.", "The remaining notes are on the crystal's structure and ground state.", "Without spin–orbit coupling, the gap in r²SCAN+rVV10 of a halide of Tl or Pb is typically about 10% too narrow.", "With spin–orbit coupling a gap in r²SCAN+rVV10 is usually too narrow, so it needn't be nearer the real one than the gap without."], "structure": {"cell": {"a": 7.129, "c": 6.45}, "sites": [["Tl", "1a", 0, 0, 0], ["Pb", "1d", "1/3", "2/3", 0.5], ["In", "1f", "2/3", "1/3", 0.5], ["Cl", "6l", 0.387, 0.0376, 0.7303]], "relaxed_in": "r²SCAN+rVV10", "starting_structure": "a calculated one from the Alexandria database"}, "values": {"electron_mass_mₑ": 0.92, "electron_masses_by_direction_mₑ": {"in the ab plane": 0.97, "along c": 0.84}, "electron_density_of_states_mass_mₑ": 1.4, "effective_density_of_conduction_states_at_300_K_per_cm3": 4.1e+19, "conduction_bottom_at": "near k = (0.67, −0.33, 0.29)", "distance_to_the_next_conduction_band_eV": 1.23, "hole_mass_mₑ": 2.7, "hole_masses_by_direction_mₑ": {"in the ab plane": 2.4, "along c": 3.7}, "hole_density_of_states_mass_mₑ": 2.8, "effective_density_of_valence_states_at_300_K_per_cm3": 1.1e+20, "valence_top_at": "Γ", "distance_to_the_next_valence_band_eV": 0.64}, "ground_state": {"method": "r²SCAN+rVV10", "program": "dft", "energy_above_hull_meV_per_atom": 51, "magnetic_order": "none"}, "run_times": {"this_property": ["r²SCAN+rVV10 single point with band energies, 2 runs (9 atoms, 4×4×4 k-mesh): 6 s (bands at 1 k-point) and 12 s (bands at 37 k-points) on 4 vCPUs (AMD EPYC).", "r²SCAN+rVV10 single point with band energies, 4 runs (9 atoms, 4×4×4 k-mesh): from 6 s (bands at 87 k-points) to 12 s (bands at 320 k-points) on 16 vCPUs (AMD EPYC), summing to 39 s.", "BoltzTraP2, band interpolation and Boltzmann transport (9 atoms, 3 bands, 259 irreducible k-points): 4 s on 4 vCPUs (Intel Xeon).", "Together these used 12 vCPU-minutes."]}}